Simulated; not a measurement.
{"formula": "BaCeAgTe2Se", "space_group": "Cmcm", "property": "orbital make-up of the electronic states", "method": {"name": "r²SCAN+rVV10, with Löwdin's projections of the states", "program": "our DFT code", "known_error": "In our tests on 61 crystals, our DFT code and VASP agreed within 0.05 eV on a centre and 1 point on a share nine times in ten, but another choice of orbitals often changes a share by 10 to 60% of itself, and typically moves a centre by 0.1 eV, or by 0.3 for an early metal's d and 0.7 for a metal's p."}, "notes": ["Our DFT code projects the states on free atoms' orbitals, made orthogonal by Löwdin's method, and our own script averages over energy, so counts and shares are approximate.", "A shell's centre is the mean energy of the middle 80% of its filled states, over all its element's atoms, and its marks are the means around their 10% and 90% points. Its count includes its share of the bonds, so a formally empty shell has one too.", "Energies are from the valence-band top, and states are counted down to −12 eV, or −17 for Ba 5p, Ce 5d, Te 5s, Te 5p and Se 4p. A shell may have gaps between its marks, so its centre is a mean and needn't be a level. Weight in a distant band can pull a mark far out, and the centre too.", "The shares of the highest filled and the lowest empty state are means over any states that are degenerate with them. Those within 0.3 eV can differ, since a flatter band nearby can outweigh that state.", "The rest of the states lies in shells that aren't named, such as most elements' outer s, or in no orbital, as between the atoms. Most metals' empty p shells aren't projected on, so their neighbours' counts and shares take in part of that weight.", "The empty d shell of Ba is projected on for the shares, and not for the counts.", "The d shells of Ba and Ce are wide enough to take in part of the neighbours' states, so their weight in the filled states can be too high.", "These states are calculated without spin–orbit coupling, which would split Ba 5p, Ce 4f, Se 4p and Te 5p.", "The remaining notes are on the crystal's structure and ground state.", "r²SCAN leaves the 4f electron of trivalent Ce at the Fermi level, which can make an insulator a metal. A partly filled 4f shell has several states in r²SCAN, and a calculation can end in one that is up to 0.1 eV per atom above the lowest.", "Beside the open 4f shell of trivalent Ce, Eu or Yb, the gap in r²SCAN+rVV10 usually opens at the 4f levels, and was 4 to 8 times too narrow in our tests on five oxides.", "r²SCAN+rVV10 can choose the wrong magnetic order, or give one to a crystal that really has none."], "caution": "The crystal's structure or ground state is in some doubt; see the notes after the results.", "structure": {"cell": {"a": 4.543, "b": 14.88, "c": 11.172}, "sites": [["Ag", "4c", 0, 0.474, 0.25], ["Ba", "4c", 0, 0.7352, 0.25], ["Ce", "4a", 0, 0, 0], ["Te", "8f", 0, 0.3548, 0.0576], ["Se", "4c", 0, 0.0738, 0.25]], "relaxed_in": "r²SCAN+rVV10", "starting_structure": "a calculated one from the Open Quantum Materials Database"}, "values": {"filled_shells": {"Ag 4d": {"electrons_per_atom": 9.8, "centre_eV": -4.57, "lower_mark_eV": -5.1, "upper_mark_eV": -2.7}, "Ba 5p": {"electrons_per_atom": 6.0, "centre_eV": -13.72, "lower_mark_eV": -14.0, "upper_mark_eV": -13.0}, "Ce 5d": {"electrons_per_atom": 1.9, "centre_eV": null, "lower_mark_eV": null, "upper_mark_eV": -1.5}, "Ce 4f": {"electrons_per_atom": 1.3, "centre_eV": -0.17, "lower_mark_eV": -1.6, "upper_mark_eV": 0.0}, "Te 5s": {"electrons_per_atom": 1.8, "centre_eV": -10.82, "lower_mark_eV": -11.1, "upper_mark_eV": -9.5}, "Te 5p": {"electrons_per_atom": 4.9, "centre_eV": -2.3, "lower_mark_eV": -4.2, "upper_mark_eV": -1.2}, "Se 4p": {"electrons_per_atom": 4.9, "centre_eV": -3.1, "lower_mark_eV": -5.0, "upper_mark_eV": -1.5}}, "shares_within_0.3_eV_of_the_valence_band_top_percent": {"Ce 4f": 99}, "shares_within_0.3_eV_of_the_conduction_band_bottom_percent": {"Ce 4f": 76, "Ce 5d": 12, "Ba 5d": 7, "Te 5p": 1, "Se 4p": 1, "the rest": 3}, "shares_of_the_highest_filled_state_percent": {"Ce 4f": 98, "Te 5p": 1}, "shares_of_the_lowest_empty_state_percent": {"Ce 5d": 52, "Ba 5d": 32, "Te 5p": 3, "Se 4p": 3, "Ag 4d": 3, "the rest": 7}}, "ground_state": {"method": "r²SCAN+rVV10", "program": "our DFT code", "energy_above_hull_meV_per_atom": 0, "magnetic_order": "antiferromagnetic", "kind_of_order_is_decided_in_this_method": false}, "notes_on_the_results": {"notes": ["Part of Ce 5d lies far down, among the s bands, which pull its lower mark down to −9.9 eV, and can pull its centre too, which comes out at −3.35 eV, so neither is given as a value.", "The highest energy at which Ba 5p holds most of the states is −13.54 eV, and the next band begins 0.45 eV above that.", "The remaining notes are on the crystal's structure and ground state.", "The magnetic order is undecided, since the states that were compared may fill their orbitals differently."]}, "run_times": {"this_property": ["Our DFT code, r²SCAN+rVV10 single point with density of states, with its SCF unconverged, 2 runs (24 atoms, 48 k-points, 280-point k-mesh for the density of states, spin-polarised): 13 to 14 min each on 16 vCPUs (Intel Xeon).", "Our DFT code, r²SCAN+rVV10 single point with density of states, 2 runs (24 atoms, 48 k-points, 280-point k-mesh for the density of states, spin-polarised): 24 to 25 min each on 32 vCPUs (Intel Xeon).", "Together these used 33 vCPU-hours.", "Of these, the runs added for the analysis of the shells (methods run: r²SCAN+rVV10) used 16 vCPU-hours.", "Of these, the runs added for the analysis of the band edges (methods run: r²SCAN+rVV10) used 17 vCPU-hours.", "A calculation may also rest on runs that weren't added for it."]}}